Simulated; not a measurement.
{"formula": "Ba2GeS4", "space_group": "Pnma", "property": "dielectric response", "method": {"name": "r²SCAN perturbation theory for the field, and r²SCAN+rVV10 finite displacements for the vibrations, at 0 K", "program": "dft", "known_error": "In our tests against measurements, in r²SCAN, electronic permittivities of main-group and closed-shell compounds were typically 4% too high (65 crystals), and static ones under 20 were 4% off (85, mostly measured at room temperature)."}, "notes": ["The indices and the reflectance, at normal incidence, hold well below the gap and above the vibrations, and the polarisability is by Clausius and Mossotti's relation. A single permittivity is a mean over directions, and the single index and the reflectance follow from the mean electronic permittivity. The principal indices are listed lowest first, and the birefringence is their spread.", "Tensors have x along a and y in the plane of a and b, and a Born tensor is that of the atom at its site's listed position, with a row for each direction of the field. An element's sites are numbered in the structure's order.", "The listed frequencies are harmonic, at Γ and transverse, with each degenerate set given once. Stability away from Γ wasn't calculated.", "The remaining notes are on the crystal's structure and ground state.", "A real form can lie above another if it is made at high pressure or temperature. DFT can also misrank two forms, as r²SCAN puts rutile above anatase, and hcp Co above bcc.", "The gap in r²SCAN+rVV10 is typically 20 to 30% too narrow, by our tests."], "values": {"static_permittivity": 15.4, "electronic_permittivity": 4.93, "ionic_permittivity": 10.4, "refractive_index": 2.22, "principal_refractive_indices": [2.156, 2.241, 2.264], "birefringence": 0.108, "reflectance_below_the_gap": 0.144, "electronic_polarisability_Å3_per_formula_unit": 25.5, "static_permittivity_tensor": [[12.8, 0, 0], [0, 20.8, 0], [0, 0, 12.5]], "electronic_permittivity_tensor": [[5.02, 0, 0], [0, 5.12, 0], [0, 0, 4.65]], "born_charges_e": [{"site": "Ba1", "mean": 2.81, "tensor": [[2.87, 0, 0.05], [0, 2.64, 0], [-0.04, 0, 2.94]]}, {"site": "Ba2", "mean": 2.78, "tensor": [[3.19, 0, -0.06], [0, 2.75, 0], [-0.08, 0, 2.4]]}, {"site": "Ge", "mean": 2.75, "tensor": [[2.92, 0, 0.13], [0, 2.99, 0], [0.13, 0, 2.33]]}, {"site": "S1", "mean": -2.06, "tensor": [[-3.03, 0, -0.04], [0, -1.6, 0], [0.06, 0, -1.55]]}, {"site": "S2", "mean": -2.12, "tensor": [[-1.99, 0, -0.32], [0, -1.75, 0], [-0.3, 0, -2.62]]}, {"site": "S3", "mean": -2.08, "tensor": [[-1.98, 0.17, 0.19], [0.38, -2.51, -0.54], [0.08, -0.45, -1.75]]}], "infrared_active_frequencies_cm-1": [26, 40, 61, 63, 64, 73, 81, 88, 102, 110, 117, 117, 123, 124, 134, 138, 165, 191, 191, 196, 198, 208, 220, 223, 387, 389, 403, 407, 408, 423, 430], "permittivity_that_each_adds": [0.25, 0.46, 0.43, 3.73, 0.17, 0.08, 0.54, 0.21, 0.37, 0.9, 0.08, 0.25, 0.18, 0.72, 0.03, 0.39, 0.05, 0.02, 0.23, 0.25, 0.01, 0.14, 0.28, 0.0, 0.09, 0.03, 0.08, 0.18, 0.24, 0.01, 0.01], "other_optical_frequencies_cm-1": [34, 35, 41, 46, 47, 49, 57, 57, 62, 66, 71, 71, 73, 76, 82, 91, 91, 98, 99, 104, 107, 109, 110, 116, 119, 127, 127, 139, 148, 165, 174, 178, 179, 183, 190, 193, 195, 202, 205, 229, 233, 377, 387, 392, 394, 408, 408, 409, 423, 427], "highest_polar_longitudinal_frequency_cm-1": 441}, "structure": {"cell": {"a": 8.963, "b": 6.831, "c": 12.279}, "sites": [["Ba", "4c", 0.0186, 0.25, 0.1704], ["Ba", "4c", 0.3738, 0.25, 0.9179], ["Ge", "4c", 0.2725, 0.25, 0.5754], ["S", "4c", 0.0161, 0.25, 0.9048], ["S", "4c", 0.1877, 0.25, 0.4062], ["S", "8d", 0.1743, 0.5131, 0.6471]], "relaxed_in": "r²SCAN+rVV10", "starting_structure": "a measured one from the Crystallography Open Database"}, "ground_state": {"method": "r²SCAN+rVV10", "program": "dft", "energy_above_hull_meV_per_atom": 15, "magnetic_order": "none"}, "notes_on_the_results": {"notes": ["Of the 10.4 that the ions add to the mean permittivity, 3.73 comes from the vibration at 63 cm⁻¹ (kinetic energy 66% S and 26% Ba) and 0.90 from that at 110 cm⁻¹ (60% Ba, 27% S and 13% Ge). The lowest vibration that adds 0.1 or more is at 26 cm⁻¹ (55% Ba, 30% S and 15% Ge), and adds 0.25. The polar vibrations' mean frequency, weighted by what each adds and taken over inverse squares, is 70 cm⁻¹.", "The lowest optical vibration's kinetic energy is 55% Ba, 30% S and 15% Ge, and the highest one's 75% S and 25% Ge.", "The structure's symmetry forbids piezoelectricity.", "The remaining notes are on the crystal's structure and ground state.", "The crystal lies 15 meV per atom above another structure of this formula, one built by analogy with a form of Sr₂GeS₄, in space group P2_1/m."]}, "run_times": {"this_property": ["r²SCAN+rVV10 finite-difference Γ-point phonons with their ground state (28 atoms, 24 k-points): 4.6 min on 16 vCPUs (AMD EPYC).", "r²SCAN DFPT permittivity and Born charges with their ground state (28 atoms, 24 k-points, further k-points of its own for the field's response): 2.8 min on 16 vCPUs (AMD EPYC).", "Together these used 2.0 vCPU-hours."]}}